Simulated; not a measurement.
{"formula": "Ba3PdAu", "space_group": "C2/m", "property": "orbital make-up of the electronic states", "method": {"name": "r²SCAN, with Löwdin's projections of the states", "program": "our DFT code", "known_error": "In our tests on 61 crystals, our DFT code and VASP agreed within 0.05 eV on a centre and 1 point on a share nine times in ten, but another choice of orbitals often changes a share by 10 to 60% of itself, and typically moves a centre by 0.1 eV, or by 0.3 for an early metal's d and 0.7 for a metal's p."}, "notes": ["Our DFT code projects the states on free atoms' orbitals, made orthogonal by Löwdin's method, and our own script averages over energy, so counts and shares are approximate.", "A shell's centre is the mean energy of the middle 80% of its filled states, over all its element's atoms, and its marks are the means around their 10% and 90% points. Its count includes its share of the bonds, so a formally empty shell has one too.", "Energies are from the Fermi level, and states are counted down to −12 eV, or −17 for Ba 5p. A shell may have gaps between its marks, so its centre is a mean and needn't be a level. Weight in a distant band can pull a mark far out, and the centre too.", "Densities of states are of both spins, and are converged to about 5%, except beside narrow peaks and in dips. Those at the Fermi level are averaged over about 0.1 eV, so beside a steep edge they take in its tail.", "The rest of the states lies in shells that aren't named, such as most elements' outer s, or in no orbital, as between the atoms. Most metals' empty p shells aren't projected on, so their neighbours' counts and shares take in part of that weight.", "The empty d shell of Ba is projected on for the shares, and not for the counts.", "The d shell of Ba is wide enough to take in part of the neighbours' states, so its weight at the Fermi level can be too high.", "These states are calculated without spin–orbit coupling, which would split Au 5d and Ba 5p."], "caution": "The crystal's structure or ground state is in some doubt; see the notes after the results.", "values": {"filled_shells": {"Ba 5p": {"electrons_per_atom": 6.0, "centre_eV": -14.34, "lower_mark_eV": -14.7, "upper_mark_eV": -14.0}, "Pd 4d": {"electrons_per_atom": 9.7, "centre_eV": -2.67, "lower_mark_eV": -2.9, "upper_mark_eV": -2.5}, "Au 5d": {"electrons_per_atom": 9.8, "centre_eV": -4.64, "lower_mark_eV": -4.8, "upper_mark_eV": -4.4}}, "states_at_the_fermi_level_per_eV_per_atom": 0.64, "mean_states_per_eV_per_atom_in_ranges_from_the_fermi_level": {"−1.5 to 0 eV": 0.4, "−0.3 to 0 eV": 0.61, "0 to 0.3 eV": 0.59, "0 to 1.5 eV": 1.0}, "shares_at_the_fermi_level_percent": {"Ba 5d": 69, "Pd 4d": 3, "Au 5d": 1, "the rest": 28}, "states_at_the_fermi_level_per_eV_per_atom_of_its_element": {"Ba 5d": 0.73, "Pd 4d": 0.083, "Au 5d": 0.024}}, "structure": {"cell": {"a": 16.823, "b": 5.498, "c": 9.483, "beta": 124.3}, "sites": [["Ba", "4i", 0.0859, 0, 0.4258], ["Ba", "4i", 0.2459, 0, 0.2364], ["Ba", "4i", 0.4151, 0, 0.0896], ["Pd", "4i", 0.1595, 0, 0.824], ["Au", "4i", 0.3394, 0, 0.6725]], "relaxed_in": "r²SCAN", "starting_structure": "a calculated one from the Alexandria database"}, "ground_state": {"method": "r²SCAN", "program": "our DFT code", "energy_above_hull_meV_per_atom": 28, "magnetic_order": "none"}, "notes_on_the_results": {"notes": ["Within 1.5 eV of the Fermi level the density of states, per eV and atom and averaged over about 0.1 eV, is highest (1.56) at +1.40 eV. Unaveraged, it is under 0.002, as in a gap or a very light band, from about −1.62 to −1.12 eV.", "The remaining notes are on the crystal's structure and ground state.", "The crystal's relaxation moved far from the starting structure."]}, "run_times": {"this_property": ["Our DFT code, r²SCAN single point with density of states, 2 runs (10 atoms, 8×8×8 k-mesh, 14×14×14 k-mesh for the density of states): 2.4 to 2.6 min each on 16 vCPUs (AMD EPYC).", "Of these, the runs added for the analysis of the shells (methods run: r²SCAN) used 39 vCPU-minutes.", "Of these, the runs added for the analysis of the Fermi level (methods run: r²SCAN) used 42 vCPU-minutes.", "A calculation may also rest on runs that weren't added for it."]}}